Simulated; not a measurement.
{"material": "amorphous SiO₂/largely crystalline HfO₂ with an oxide layer of 75% Nb and 25% Mg", "family": "dipole layers between amorphous silica and largely crystalline hafnia", "design": {"dopant": "Mg", "codopant": "Nb", "share": 75}, "added_cations_1e14_per_cm2": {"Mg": 1.81, "Nb": 5.44}, "method": "Learned potentials made this structure. NEP89 quenched the two films, and PET-MAD relaxed them, and then, with every mass set to 25 u, melted the middle of the stack at 5000 K, held it at 3200 K for 4.5 ps, cooled it to 1400 K in 9 ps and then to 100 K, and relaxed it. r²SCAN at 500 eV (PAW, Γ point, dipole correction) then relaxed it for up to 12 steps, towards 0.12 eV/Å. Atoms tagged 0 stayed where the potentials put them, and those tagged 2 moved as one body. The undoped stacks' and crystalline oxides' values were calculated beforehand in the DFT code, with the same PAW files. A threshold shift is the vacuum step of a blank, which is the same stack with a layer of HfO₂, less this stack's.", "check_against_measurements": "This method missed its check: for six elements, differences between mean shifts were 0.32 V off, where 0.25 was allowed and predicting no change gives 0.44. That supports a large change's direction, and not its size. The other quantities are unchecked. No measured shift was compared for Nb.", "limits": "There is no silicon channel, gate metal or fixed charge, and the layer was put at the interface by hand. The potentials have no explicit long-range electrostatics. PET-MAD's energies favour large dipoles more than r²SCAN's do, so it probably exaggerates differences between layers. The slab's free faces can set its gap. The melt's height is fixed by an assumed volume for each oxide, which the added thickness mostly repeats.", "note": "This is one small glass. Its step scatters from glass to glass by 0.6 to 1.2 V, depending on the layer, so only the mean of many is a prediction. A state's shares are as the DFT code divides it among the atoms, and another division would give other shares.", "zero_of_the_shifts": "The blank only adds HfO₂ to HfO₂, which should shift nothing, yet its vacuum step lies 0.26 ± 0.05 V from that of the stack with no layer, for an unknown cause. So the zero of these shifts is unsure by about that much, and those from the blank were mostly more negative than the measured ones. This layer's mean shift is negative from the blank and positive from the stack with no layer, so the calculation doesn't show which way it moves a threshold.", "threshold_shift_of_all_cells_V": {"mean": -0.23, "standard_error": 0.07, "cells": 128, "mean_from_the_stack_with_no_layer": 0.035}, "r2SCAN": {"vacuum_step_hafnia_less_silica_eV": -1.251, "slab_gap_eV": 3.106, "highest_filled_state_shares": {"O": 0.93, "Si": 0.0, "Hf": 0.05, "Nb": 0.01, "Mg": 0.01}, "lowest_empty_state_shares": {"O": 0.29, "Si": 0.01, "Hf": 0.02, "Nb": 0.68, "Mg": 0.0}, "threshold_shift_V": -1.135, "largest_force_left_eV_per_angstrom": 0.059, "dopants": {"Mg": {"effective_coordination_number": 4.74, "oxygen_bond_angstrom": 2.045, "share_of_its_oxygens_on_Si": 0.4, "share_of_its_oxygens_on_Hf": 0.5}, "Nb": {"effective_coordination_number": 4.82, "oxygen_bond_angstrom": 1.937, "share_of_its_oxygens_on_Si": 0.2, "share_of_its_oxygens_on_Hf": 0.6}}, "Si_O_Si_bridges": 44, "oxygens_on_one_Si": 8, "O_O_bonds": 0}, "structure_from_the_learned_potentials": {"cell_angstrom": [10.5, 10.5, 30.0], "elements": "O Si Si Si O O O Si O O O Si Si O Si O Si Si Si O Si O O Si O O O Si Si O O O O O Si O O Si O O Si O O O O Si O O Si O O O O Si O Si O O O Si Si O O Si O O O O O O O O Hf O O Hf O O O O Hf O O Hf Hf O Hf O O O Hf O Hf O O O O O Hf O Hf O O O Hf O O Hf O O Hf Hf O O Hf O O O O Hf Hf O O O O Hf O Hf O O Hf O O O Hf O O O Hf O Hf O O Hf O O O O Nb O O O O Nb O O O Nb O O Nb O Mg O Mg O O Nb Nb", "tags": "1110001111100100011011100101100111000101100000110010101100000111001000012121221112122112221111122121211122121111212222112211112222121122222211211111111111111111111111111", "positions_angstrom": [[3.603, 3.508, 12.82], [4.405, 4.254, 11.692], [6.643, 7.013, 9.473], [1.159, 3.825, 6.285], [6.919, 7.622, 6.301], [6.469, 1.469, 6.522], [10.462, 4.213, 10.249], [10.17, 4.205, 11.831], [8.833, 1.012, 13.265], [8.608, 4.931, 18.097], [3.36, 7.969, 10.709], [8.874, 3.632, 6.611], [10.361, 4.846, 8.786], [9.597, 7.558, 13.985], [3.841, 4.795, 6.089], [1.033, 4.197, 7.872], [7.846, 0.888, 7.2], [7.179, 1.434, 10.092], [3.321, 9.559, 10.443], [4.77, 3.497, 5.69], [7.413, 4.345, 10.954], [10.094, 0.672, 10.827], [2.663, 9.541, 14.493], [8.081, 8.376, 7.185], [1.217, 0.791, 8.522], [8.596, 4.576, 12.044], [1.856, 8.238, 7.703], [3.554, 8.148, 14.534], [0.591, 10.422, 9.758], [8.982, 2.022, 6.904], [10.392, 9.069, 9.154], [6.039, 4.18, 11.756], [5.891, 7.505, 10.849], [9.586, 8.926, 17.594], [2.26, 1.358, 7.419], [3.602, 4.779, 7.688], [3.718, 9.927, 8.912], [10.222, 1.169, 12.387], [2.317, 4.683, 5.497], [7.196, 0.223, 11.234], [5.648, 0.596, 11.706], [7.567, 8.204, 8.744], [1.594, 2.268, 6.27], [10.159, 4.002, 5.659], [4.715, 6.122, 5.767], [6.066, 3.047, 6.573], [4.055, 5.83, 12.008], [5.577, 1.713, 10.479], [0.318, 7.854, 8.178], [0.245, 6.421, 8.952], [1.831, 10.054, 10.722], [8.157, 9.908, 6.644], [0.817, 0.359, 13.232], [4.162, 3.597, 8.631], [0.054, 2.745, 12.396], [4.486, 7.344, 11.698], [7.372, 3.883, 6.049], [3.384, 2.216, 8.232], [7.768, 0.681, 8.785], [3.17, 9.232, 7.536], [5.41, 7.195, 6.777], [3.966, 4.002, 10.15], [7.406, 5.634, 9.943], [1.493, 0.148, 14.697], [5.585, 6.609, 8.292], [2.811, 0.039, 6.643], [4.351, 10.198, 11.5], [9.612, 7.793, 7.057], [8.996, 4.578, 7.933], [4.389, 8.449, 6.845], [5.712, 3.369, 8.145], [4.445, 8.051, 13.156], [4.275, 10.484, 24.075], [2.14, 7.97, 16.872], [5.747, 10.485, 22.69], [3.932, 8.555, 17.684], [2.982, 8.742, 24.447], [8.267, 6.984, 22.495], [0.08, 6.529, 16.236], [7.963, 7.621, 19.134], [0.491, 10.309, 17.965], [8.27, 3.484, 22.497], [9.763, 3.453, 20.044], [4.275, 3.485, 24.077], [6.859, 5.238, 22.981], [4.574, 8.211, 15.779], [1.116, 3.228, 19.547], [5.742, 6.986, 22.688], [0.176, 1.734, 24.498], [0.175, 8.736, 24.5], [7.142, 8.756, 17.41], [4.642, 0.885, 19.916], [7.817, 3.6, 20.013], [10.042, 0.012, 19.709], [1.934, 4.982, 20.797], [3.022, 10.486, 22.489], [5.423, 8.734, 24.503], [1.744, 8.728, 20.896], [9.527, 3.484, 24.078], [3.316, 6.178, 18.137], [1.608, 5.239, 22.976], [4.008, 8.425, 19.838], [1.873, 1.669, 20.742], [6.811, 8.886, 20.918], [1.612, 1.737, 22.974], [0.491, 6.988, 22.685], [1.051, 4.559, 15.08], [6.862, 1.735, 22.983], [5.625, 3.44, 19.515], [9.64, 2.758, 16.092], [9.482, 6.869, 18.057], [2.468, 6.918, 20.153], [5.747, 3.486, 22.69], [7.04, 5.345, 20.781], [1.611, 8.737, 22.973], [0.496, 10.486, 22.684], [0.173, 5.236, 24.5], [5.42, 5.236, 24.503], [7.154, 2.366, 15.39], [4.445, 4.197, 17.575], [9.525, 6.986, 24.077], [8.273, 10.479, 22.497], [3.162, 3.502, 19.057], [4.437, 5.871, 20.455], [0.858, 1.857, 17.969], [8.231, 10.374, 20.385], [3.02, 3.487, 22.493], [9.53, 10.483, 24.076], [8.233, 5.238, 24.451], [8.236, 1.737, 24.452], [2.948, 10.342, 20.372], [2.98, 5.241, 24.447], [7.658, 9.944, 15.567], [7.331, 1.683, 20.737], [6.86, 8.735, 22.98], [3.015, 6.995, 22.491], [0.494, 3.488, 22.685], [2.983, 1.738, 24.446], [4.272, 6.987, 24.076], [5.423, 1.735, 24.503], [4.08, 3.985, 20.708], [8.536, 4.9, 15.045], [8.233, 8.735, 24.453], [6.156, 7.148, 20.12], [7.843, 2.911, 10.252], [7.398, 10.497, 18.581], [5.809, 0.855, 13.308], [1.89, 1.64, 15.299], [9.983, 5.868, 14.427], [8.108, 7.36, 16.457], [2.622, 6.759, 14.664], [3.328, 4.64, 16.031], [6.208, 4.703, 16.767], [7.363, 0.884, 14.42], [5.255, 10.129, 17.543], [1.133, 4.378, 17.668], [4.83, 2.249, 17.229], [0.888, 2.994, 16.271], [0.412, 5.304, 12.755], [0.381, 10.148, 15.786], [5.788, 1.296, 18.498], [5.698, 7.526, 18.168], [9.441, 8.719, 15.565], [7.485, 2.6, 18.118], [2.783, 4.83, 13.968], [2.409, 10.017, 18.436], [0.783, 6.851, 18.975], [7.852, 3.912, 16.678], [2.003, 6.118, 16.642]]}, "structure_after_r2SCAN": {"cell_angstrom": [10.5, 10.5, 30.0], "elements": "O Si Si Si O O O Si O O O Si Si O Si O Si Si Si O Si O O Si O O O Si Si O O O O O Si O O Si O O Si O O O O Si O O Si O O O O Si O Si O O O Si Si O O Si O O O O O O O O Hf O O Hf O O O O Hf O O Hf Hf O Hf O O O Hf O Hf O O O O O Hf O Hf O O O Hf O O Hf O O Hf Hf O O Hf O O O O Hf Hf O O O O Hf O Hf O O Hf O O O Hf O O O Hf O Hf O O Hf O O O O Nb O O O O Nb O O O Nb O O Nb O Mg O Mg O O Nb Nb", "tags": "1110001111100100011011100101100111000101100000110010101100000111001000012121221112122112221111122121211122121111212222112211112222121122222211211111111111111111111111111", "positions_angstrom": [[3.801, 3.478, 12.832], [4.506, 4.242, 11.659], [6.696, 6.977, 9.434], [1.159, 3.825, 6.285], [6.919, 7.622, 6.301], [6.469, 1.469, 6.522], [10.496, 4.182, 10.221], [10.246, 4.249, 11.804], [9.002, 1.022, 13.181], [9.047, 5.061, 17.932], [3.462, 7.957, 10.717], [8.874, 3.632, 6.611], [10.361, 4.846, 8.786], [10.091, 7.756, 13.891], [3.841, 4.795, 6.089], [1.033, 4.197, 7.872], [7.846, 0.888, 7.2], [7.216, 1.435, 10.1], [3.367, 9.545, 10.449], [4.77, 3.497, 5.69], [7.513, 4.348, 10.891], [10.189, 0.731, 10.805], [2.995, 9.685, 14.336], [8.081, 8.376, 7.185], [1.217, 0.791, 8.522], [8.667, 4.573, 12.004], [1.856, 8.238, 7.703], [3.867, 8.295, 14.459], [0.626, 10.405, 9.75], [8.982, 2.022, 6.904], [10.392, 9.069, 9.154], [6.128, 4.232, 11.667], [5.989, 7.444, 10.822], [10.072, 9.033, 17.482], [2.26, 1.358, 7.419], [3.602, 4.779, 7.688], [3.718, 9.927, 8.912], [10.395, 1.239, 12.344], [2.317, 4.683, 5.497], [7.225, 0.218, 11.233], [5.688, 0.62, 11.729], [7.567, 8.204, 8.744], [1.594, 2.268, 6.27], [10.159, 4.002, 5.659], [4.715, 6.122, 5.767], [6.066, 3.047, 6.573], [4.141, 5.823, 12.051], [5.627, 1.752, 10.514], [0.318, 7.854, 8.178], [0.245, 6.421, 8.952], [1.853, 9.97, 10.7], [8.157, 9.908, 6.644], [1.056, 0.466, 13.134], [4.162, 3.597, 8.631], [0.184, 2.819, 12.398], [4.606, 7.324, 11.672], [7.372, 3.883, 6.049], [3.384, 2.216, 8.232], [7.768, 0.681, 8.785], [3.17, 9.232, 7.536], [5.41, 7.195, 6.777], [3.978, 4.021, 10.147], [7.51, 5.622, 9.864], [1.842, 0.306, 14.547], [5.585, 6.609, 8.292], [2.811, 0.039, 6.643], [4.378, 10.243, 11.491], [9.612, 7.793, 7.057], [8.996, 4.578, 7.933], [4.389, 8.449, 6.845], [5.712, 3.369, 8.145], [4.713, 8.098, 13.076], [4.805, 10.588, 23.902], [2.572, 8.164, 16.798], [6.277, 10.589, 22.518], [4.409, 8.716, 17.56], [3.512, 8.846, 24.275], [8.797, 7.087, 22.323], [0.518, 6.639, 16.155], [8.422, 7.75, 18.99], [0.999, 10.405, 17.824], [8.8, 3.588, 22.324], [10.281, 3.614, 19.87], [4.805, 3.589, 23.905], [7.389, 5.341, 22.809], [4.954, 8.398, 15.637], [1.615, 3.297, 19.357], [6.272, 7.09, 22.515], [0.706, 1.838, 24.326], [0.705, 8.84, 24.328], [7.594, 8.885, 17.302], [5.166, 1.037, 19.818], [8.34, 3.732, 19.832], [10.554, 0.146, 19.559], [2.442, 5.09, 20.638], [3.552, 10.59, 22.317], [5.953, 8.837, 24.331], [2.259, 8.824, 20.718], [10.057, 3.588, 23.906], [3.791, 6.329, 18.017], [2.138, 5.343, 22.804], [4.534, 8.54, 19.714], [2.394, 1.777, 20.577], [7.312, 9.007, 20.758], [2.142, 1.84, 22.802], [1.021, 7.092, 22.513], [1.44, 4.705, 14.909], [7.392, 1.839, 22.811], [6.129, 3.527, 19.348], [10.058, 2.91, 15.94], [9.939, 6.99, 17.923], [2.979, 7.001, 19.997], [6.277, 3.59, 22.518], [7.545, 5.458, 20.603], [2.141, 8.841, 22.801], [1.026, 10.59, 22.512], [0.703, 5.34, 24.328], [5.95, 5.34, 24.331], [7.526, 2.491, 15.254], [4.902, 4.301, 17.403], [10.055, 7.089, 23.905], [8.803, 10.583, 22.325], [3.648, 3.629, 18.893], [4.942, 5.949, 20.288], [1.321, 1.96, 17.78], [8.738, 10.489, 20.223], [3.55, 3.591, 22.321], [10.06, 10.586, 23.904], [8.763, 5.341, 24.279], [8.766, 1.841, 24.28], [3.49, 10.45, 20.228], [3.51, 5.345, 24.274], [7.999, 10.073, 15.482], [7.851, 1.8, 20.557], [7.39, 8.839, 22.808], [3.545, 7.098, 22.319], [1.024, 3.591, 22.513], [3.513, 1.842, 24.274], [4.802, 7.091, 23.903], [5.953, 1.839, 24.331], [4.59, 4.065, 20.544], [8.933, 5.071, 14.913], [8.763, 8.838, 24.281], [6.627, 7.267, 19.97], [7.913, 2.896, 10.22], [7.893, 10.647, 18.434], [5.911, 0.897, 13.32], [2.299, 1.787, 15.096], [10.39, 6.052, 14.328], [8.571, 7.521, 16.313], [2.949, 6.91, 14.629], [3.739, 4.792, 15.92], [6.649, 4.838, 16.604], [7.547, 0.962, 14.338], [5.735, 10.261, 17.436], [1.6, 4.474, 17.515], [5.32, 2.361, 17.092], [1.311, 3.136, 16.09], [0.527, 5.411, 12.598], [0.78, 10.32, 15.682], [6.306, 1.454, 18.386], [6.158, 7.637, 18.011], [9.832, 8.92, 15.441], [7.997, 2.717, 17.962], [3.222, 4.964, 13.94], [2.936, 10.195, 18.304], [1.296, 6.903, 18.759], [8.296, 4.043, 16.502], [2.416, 6.29, 16.596]]}, "run_times": ["melt and quench of 2 cells with the learned potential PET-MAD, 64 runs (169 atoms): 3,470 to 7,090 s each on 4 vCPUs (AMD EPYC, Intel Xeon).", "r²SCAN relaxation, 128 runs (169 atoms): 114 to 1,054 s each on 16 vCPUs (AMD EPYC, Intel Xeon).", "HSE06 single point, 4 runs (169 atoms): 475 to 845 s each on 16 vCPUs (AMD EPYC, Intel Xeon)."]}